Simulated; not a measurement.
{"molecule": "NiCl2(C2H4)", "what": "The cross section and rate for the ionisation of dichloro(ethylene)nickel by electrons, with its polarisability, in the gas", "formula": "C2H4Cl2Ni", "ligands": {"C2H4": "ethylene"}, "about": "Each species is calculated as one molecule in vacuum, in its lowest form found. Molecules are chosen to fill series, and some have never been made.", "series": ["The ions of MCl2(C2H4), in the gas", "The ions of NiCl2L (L neutral), in the gas"], "method": {"structure": "The lowest form found of the neutral, a triplet, from starts that the learned potential OrbMol-v2 proposed. It was relaxed in ωB97X-D3(BJ), in PySCF.", "cross_section": "The binary-encounter-Bethe (BEB) model of Kim and Rudd (Phys. Rev. A 50, 3954), a formula with no fitted constant, on the binding and kinetic energies of Hartree–Fock orbitals from PySCF 2.15.1. Those are in def2-TZVP. The level with the largest share (73%) of the orbital that ωB97X-D3(BJ)'s ion lacks is moved to ωB97M-V's vertical ionisation energy, as is any that lies above that, and the others keep Hartree–Fock's energies, which are often too deep. The rates depend strongly on those levels, so they're rougher than the peak. It's the total over all the ions that a collision gives, but leaves out excitation followed by autoionisation. Orbitals of like energies are listed together. Atoms beyond Ne have that basis uncontracted, and SBKJC core potentials, after Huo and Kim (Chem. Phys. Lett. 319, 576). Ionisation from those cores is left out.", "on_G₀W₀'s_levels": "The same sum, on ωB97X-D3(BJ)'s orbitals in that basis, with their binding energies from PySCF's G₀W₀ (density-fitted, by analytic continuation), and with no level moved. Each estimates a band of the photoelectron spectrum, without spin–orbit coupling, though beyond about 20 eV a real band often breaks up into satellites. Levels that DFT puts deeper than 40 eV only keep DFT's energies, and are marked so. A level's make-up is Löwdin's, in the free atoms' orbitals. Each spin has levels of its own, which only roughly stand for the ion's multiplets.", "dipole_and_polarisability": "ωB97M-V without its VV10 term, in PySCF, with all electrons in x2c-TZVPPall and diffuse functions. The polarisability is the electronic part alone, from the dipole in small static fields."}, "checks_against_measurements": ["On 1 measured peak cross section of a transition metal's compound, BEB on Hartree–Fock's levels is off by 0.30 Å² (2.0%), but that is too few to judge. BEB on G₀W₀'s levels is off by 9.7%.", "The rates, and the cross sections away from the peak, aren't checked.", "On 23 measured first photoelectron bands of transition metals' compounds (mostly closed shells), G₀W₀ is off by a mean of 0.25 eV (2.6%) and at most 0.7 eV, which passes the limit of 5% that was set beforehand. Their deeper levels aren't checked.", "On 16 measured polarisabilities (of hydrides, halides, three metallocenes and OsO4), ωB97M-V is off by a mean of 0.31 Å³ (3.6%), which passes the limit of 6% that was set beforehand, as do its trends. It had no case like this one, so this counts as unchecked."], "doubts": ["Some of these results are doubtful; see the notes after them."], "vertical_ionisation_energy_eV": {"ωB97M-V": 10.34, "PBE0-D3(BJ)": 9.97, "r²SCAN-D4": 9.49, "B2GP-PLYP-D3(BJ)": 10.6, "CCSD(T)": 10.19}, "Hartree–Fock_orbitals_[binding_eV,kinetic_eV,electrons]": [[11.2, 38.6, 1], [11.5, 34.8, 1, "moved to the ionisation energy"], [11.7, 30.0, 3], [12.0, 22.7, 3], [12.7, 26.0, 3], [12.7, 30.2, 1], [14.1, 35.0, 1], [14.3, 28.5, 1], [15.4, 29.2, 2], [17.6, 38.8, 2], [17.9, 235.8, 1], [18.5, 208.9, 1], [18.6, 158.7, 1], [19.1, 41.2, 1], [19.6, 96.4, 1], [20.4, 238.7, 2], [20.9, 224.8, 1], [22.2, 241.7, 2], [23.3, 36.8, 2], [28.3, 15.7, 2], [28.5, 17.5, 1], [28.7, 23.0, 1], [30.2, 39.8, 2], [87.5, 125.7, 3], [94.7, 127.6, 3], [134.2, 66.2, 1], [140.2, 66.9, 1], [307.4, 435.9, 4]], "BEB_cross_section_Å²": {"12 eV": 0.179, "15 eV": 1.79, "20 eV": 4.77, "30 eV": 9.03, "50 eV": 12.7, "70 eV": 13.6, "100 eV": 13.3, "200 eV": 10.8, "500 eV": 6.54, "1000 eV": 4.05}, "its_peak": {"eV": 76, "Å²": 13.6}, "BEB_rate_coefficient_for_Maxwellian_electrons_m³_per_s": {"kT = 2 eV": {"value": 2.4e-16, "with_the_methods'_highest_and_lowest_ionisation_energies": [2.3e-16, 2.7e-16]}, "kT = 3 eV": {"value": 2.3e-15, "with_the_methods'_highest_and_lowest_ionisation_energies": [2.3e-15, 2.5e-15]}, "kT = 5 eV": {"value": 1.7e-14, "with_the_methods'_highest_and_lowest_ionisation_energies": [1.6e-14, 1.7e-14]}, "kT = 10 eV": {"value": 9e-14, "with_the_methods'_highest_and_lowest_ionisation_energies": [9e-14, 9.2e-14]}}, "on_G₀W₀'s_levels": {"G₀W₀_levels_[binding_eV,kinetic_eV,electrons,make-up]": [[10.5, 60.9, 2, "74% Cl 3p"], [10.9, 50.5, 1, "92% Cl 3p"], [11.0, 41.3, 1, "95% Cl 3p"], [11.2, 24.4, 1, "96% Cl 3p"], [11.3, 34.6, 1, "88% Cl 3p"], [11.4, 38.2, 1, "86% Cl 3p"], [11.6, 23.6, 1, "98% Cl 3p"], [11.7, 110.3, 1, "40% Cl 3p, 40% Ni 3d"], [11.9, 31.5, 1, "94% Cl 3p"], [11.9, 35.2, 1, "77% Cl 3p"], [12.0, 228.9, 1, "96% Ni 3d"], [12.1, 28.4, 1, "96% Cl 3p"], [12.7, 72.2, 1, "67% C 2p, 22% Ni 3d"], [13.2, 79.1, 1, "45% C 2p, 23% Ni 3d"], [13.3, 193.7, 1, "82% Ni 3d"], [13.5, 239.7, 1, "98% Ni 3d"], [13.9, 116.5, 1, "46% Ni 3d, 41% Cl 3p"], [14.2, 184.7, 1, "73% Ni 3d"], [14.3, 212.2, 1, "87% Ni 3d"], [14.5, 33.3, 1, "50% C 2p, 46% H 1s"], [14.6, 29.9, 1, "50% C 2p, 46% H 1s"], [15.1, 230.0, 1, "94% Ni 3d"], [15.7, 157.0, 1, "60% Ni 3d"], [15.9, 86.0, 1, "48% C 2p, 25% Ni 3d"], [16.3, 36.2, 1, "69% C 2p, 25% H 1s"], [17.9, 29.5, 2, "65% C 2p, 26% H 1s"], [21.1, 35.5, 1, "35% H 1s, 35% C 2s"], [21.1, 35.8, 1, "35% C 2s, 35% H 1s"], [24.0, 15.6, 2, "99% Cl 3s"], [24.2, 18.1, 2, "86% Cl 3s"], [26.3, 40.1, 2, "63% C 2s, 20% H 1s"], [75.7, 125.4, 3, "100% Ni 3p", "DFT's"], [78.6, 126.6, 3, "100% Ni 3p", "DFT's"], [116.8, 66.0, 1, "99% Ni 3s", "DFT's"], [119.4, 66.4, 1, "99% Ni 3s", "DFT's"], [281.3, 435.4, 4, "99% C 1s", "DFT's"]], "BEB_cross_section_Å²": {"12 eV": 0.344, "15 eV": 2.09, "20 eV": 5.23, "30 eV": 9.8, "50 eV": 13.8, "70 eV": 14.8, "100 eV": 14.7, "200 eV": 12.2, "500 eV": 7.53, "1000 eV": 4.69}, "its_peak": {"eV": 80, "Å²": 14.9}, "BEB_rate_coefficient_for_Maxwellian_electrons_m³_per_s": {"kT = 2 eV": 2.9e-16, "kT = 3 eV": 2.7e-15, "kT = 5 eV": 1.8e-14, "kT = 10 eV": 9.9e-14}, "agreement": "Its first level, at 10.51 eV, is 2% above ωB97M-V's vertical ionisation energy without its spin–orbit shift. Its peak is 10% above that on Hartree–Fock's levels, and its rate at kT = 3 eV is 16% above theirs."}, "in_ωB97M-V": {"dipole_moment_D": 3.72, "mean_polarisability_Å³": 12.0}, "atoms_in_ωB97X-D3(BJ)_Å": "Ni 0.000 0.000 0.000; Cl -0.611 -1.149 1.676; Cl 0.154 0.639 -2.017; C 1.893 1.075 0.910; C 0.853 1.904 1.100; H 2.173 0.347 1.665; H 2.508 1.145 0.019; H 0.605 2.666 0.368; H 0.269 1.868 2.014", "notes_on_the_results": {"doubts": ["In B2GP-PLYP-D3(BJ), NiCl2(C2H4)⁺ at the neutral's structure slid away from the electronic state that it started in."]}, "run_times": ["ωB97X-D3(BJ) relaxations of a neutral species, with its vibrations, and its single points in four functionals and with spin–orbit coupling, and its ions at that structure, its Hartree–Fock orbitals and its dipole in small fields, in PySCF (9 atoms): 2,528 s on 4 vCPUs (AMD EPYC).", "ωB97X-D3(BJ) single points of a neutral and its cation, with the neutral's Hartree–Fock orbitals and G0W0 levels, in PySCF (9 atoms): 188 s on 4 vCPUs (Intel Xeon)."]}